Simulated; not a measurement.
{"formula": "HgCdO2", "space_group": "R-3m", "property": "point defect", "of": {"defect": "F on O's site"}, "method": {"name": "HSE06 supercell at one k-point, with the atoms held where r²SCAN left them after a search in PBEsol, and corrected for its size", "program": "VASP 6.6.1, with our DFT code for the band gap and the permittivities, and pydefect 0.10.1 for the correction"}, "notes": ["Charges from +1 to −1 were calculated, in a supercell of 48 atoms whose images lie 9.6 Å apart. There, at one mean-value k-point, away from Γ, VASP relaxed eleven defect structures with PBEsol, and then, with r²SCAN, the best at each charge that the defect held. A relaxation stops, often at its first step in the second functional, once it is predicted to gain under 4 meV more in the first or 8 meV in the second, and that gain is counted. One that runs out of steps may have up to 50 meV left. The size correction (after Kumagai and Oba) uses a static permittivity of 7.4 to 10.5 by axis.", "Only the nearest neighbours are listed, so longer bonds may be left out.", "The remaining notes are on the crystal's structure and ground state.", "The gap of an oxide of Zn, Cd, In or tetravalent Sn in r²SCAN is often half the real one."], "values": {"host_band_gap_eV": 1.92, "stable_charges": [1, 0], "transition_levels": [{"charges": "+1/0", "above_valence_band_eV": 1.76, "below_conduction_band_eV": 0.16}]}, "structure": {"cell": {"a": 3.49, "c": 18.682}, "sites": [["Hg", "3a", 0, 0, 0], ["Cd", "3b", 0, 0, 0.5], ["O", "6c", 0, 0, 0.1057]], "relaxed_in": "r²SCAN", "starting_structure": "a calculated one from the Materials Project"}, "ground_state": {"method": "r²SCAN", "program": "our DFT code", "energy_above_hull_meV_per_atom": 0, "magnetic_order": "none"}, "notes_on_the_results": {"notes": ["VASP then ran HSE06 on three of the defect's structures and on the perfect cell, with the atoms held. Those are the states that were stable in r²SCAN or might become so, and the hybrid hasn't tested any other charge. The valence-band top is the perfect cell's highest level, moved by r²SCAN's step from its k-point to the true top, and the gap of 1.9 eV is HSE06's by our DFT code. These values leave out spin–orbit coupling, which widens the ground state's gap by 0.04 eV.", "As the Fermi level rises through the gap, the defect's charge goes from +1 to 0. (+1/0) lies 1.76 eV above the valence-band top and 0.16 eV below the conduction-band bottom. No negative state was found to be stable in the gap (though the crossing (0/−1) lies only 0.04 eV inside the conduction band).", "Counting from the valence-band top, the study from r²SCAN's energies, in the same gap, has (+1/0) at 1.63 eV; (0/−1) at 1.85 eV. Not all of that study's levels are settled.", "At a charge of +1, it has 1 Hg at 2.03 Å and 3 Cd at 2.49 Å, where O had 1 Hg at 1.97 Å and 3 Cd at 2.31 Å. At a charge of 0, with one unpaired electron and 64% of the atoms' spin on one O and one Hg, it has 1 Hg at 2.28 Å and 3 Cd at 2.32 Å, where O had 1 Hg at 1.97 Å and 3 Cd at 2.31 Å."], "on_the_method": {"known_error": "Twenty donors' levels were 0.13 eV from measured ones on average, but the eight deeper than 0.1 eV were 0.3 off and the worst 1.2."}}, "run_times": {"this_property": ["Our DFT code, HSE06 single point (4 atoms, 256 k-points): 15 s on 16 vCPUs (AMD EPYC).", "Our DFT code, r²SCAN single point with band energies (4 atoms, 432 k-points, bands at 4 k-points): 5 s on 4 vCPUs (AMD EPYC).", "Our DFT code, r²SCAN DFPT Γ-point phonons, permittivity and Born charges with their ground state (4 atoms, 432 k-points, 1,372-point k-mesh for the density and further k-points of its own for the field's response): 41 s on 16 vCPUs (AMD EPYC).", "pydefect, finite-size charge corrections, 12 runs: 2 to 3 s each on 4 vCPUs (AMD EPYC), summing to 26 s.", "Its runs, timed or not, include those on the perfect crystal, and the semilocal search for the defect's structures."]}}